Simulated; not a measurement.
{"formula": "LaAu2Bi", "space_group": "P6_3/mmc", "property": "plasma frequency and Fermi velocity", "method": {"name": "r²SCAN+rVV10", "program": "The DFT code and BoltzTraP2 26.3.1", "known_error": "In our tests on 28 metals, its plasma frequencies missed the measured ones by 13% in the median and were mostly too high, most of all in the magnets Fe and FeSn, at 1.7 and 2.6 times the measured."}, "notes": ["BoltzTraP2 interpolated the bands from 3654 irreducible k-points. The sums over the Fermi surface are at 300 K, without spin–orbit coupling. The plasma frequency is Drude's, unscreened. All electrons are taken to have one mean free path λ, which isn't calculated. Correlations that make electrons heavier are left out."], "structure": {"cell": {"a": 4.912, "c": 9.534}, "sites": [["La", "2c", "1/3", "2/3", 0.25], ["Au", "4f", "1/3", "2/3", 0.604], ["Bi", "2a", 0, 0, 0]], "relaxed_in": "r²SCAN+rVV10", "starting_structure": "a calculated one from the Open Quantum Materials Database"}, "values": {"plasma_frequency_eV": 3.39, "rms_fermi_velocity_1e5_m_per_s": 6.73, "resistivity_times_mean_free_path_1e-16_ohm_m2": 30.8, "lowest_plasma_frequency_eV": 3.12, "highest_plasma_frequency_eV": 3.88, "resistivity_times_mean_free_path_along_best_axis_1e-16_ohm_m2": 23.2, "resistivity_times_mean_free_path_along_worst_axis_1e-16_ohm_m2": 36.8}, "ground_state": {"method": "r²SCAN+rVV10", "program": "dft", "energy_above_hull_meV_per_atom": 13, "magnetic_order": "none"}, "notes_on_the_results": {"notes": ["The plasma frequency is 3.12 eV in the ab plane and 3.88 along c, with a root mean square of 3.39. On their own k-mesh, these sums have 0.24 states per eV and atom at the Fermi level.", "The resistivity times λ is 36.8 × 10⁻¹⁶ Ω m² in the ab plane and 23.2 along c, with a harmonic mean of 30.8."]}, "run_times": {"this_property": ["r²SCAN+rVV10 single point with band energies (8 atoms, 256 k-points, bands at 42 k-points): 14 s on 4 vCPUs (AMD EPYC).", "r²SCAN+rVV10 single point with band energies, 13 runs (8 atoms, 256 k-points): from 11 s (bands at 240 k-points) to 34 s (bands at 1,218 k-points) on 16 vCPUs (AMD EPYC), summing to 4.4 min.", "BoltzTraP2, band interpolation and Boltzmann transport, 5 runs (8 atoms, 7 bands): from 6 s (600 irreducible k-points) to 18 s (1,330 irreducible k-points) on 4 vCPUs (AMD EPYC), summing to 53 s.", "BoltzTraP2, band interpolation and Boltzmann transport (8 atoms, 7 bands, 3,654 irreducible k-points): 96 s on 32 vCPUs (AMD EPYC).", "Together these used 2.1 vCPU-hours."]}}